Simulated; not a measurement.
{"formula": "YScCr2B8", "space_group": "P2/m", "property": "plasma frequency and Fermi velocity", "method": {"name": "r²SCAN", "program": "The DFT code and BoltzTraP2 26.3.1", "known_error": "In our tests on 28 metals, its plasma frequencies missed the measured ones by 13% in the median and were mostly too high, most of all in the magnets Fe and FeSn, at 1.7 and 2.6 times the measured."}, "notes": ["BoltzTraP2 interpolated the bands from 1780 irreducible k-points. The sums over the Fermi surface are at 300 K, without spin–orbit coupling. The plasma frequency is Drude's, unscreened. All electrons are taken to have one mean free path λ, which isn't calculated. Correlations that make electrons heavier are left out.", "These are the figures of the magnetic order that is given, and can change much with that order.", "The remaining notes are on the crystal's structure and ground state.", "r²SCAN puts the magnetic metals Cr, Fe and Co too low in energy beside many of their compounds, so one that has been made can seem unstable, most of all where that element is among its competing phases.", "r²SCAN can give a metal moments that are too large, or that the real one lacks, and can choose the wrong order."], "caution": "Some of these results are doubtful; see the notes after them.", "structure": {"cell": {"a": 5.877, "b": 3.388, "c": 11.352, "beta": 90.31}, "sites": [["Y", "2m", 0.1254, 0, 0.1525], ["Sc", "2m", 0.3753, 0, 0.6496], ["Cr", "2m", 0.1283, 0, 0.4183], ["Cr", "2m", 0.3731, 0, 0.9157], ["B", "2n", 0.0263, 0.5, 0.6905], ["B", "2n", 0.1164, 0.5, 0.5477], ["B", "2n", 0.1375, 0.5, 0.9674], ["B", "2n", 0.2173, 0.5, 0.8123], ["B", "2n", 0.2886, 0.5, 0.3171], ["B", "2n", 0.3662, 0.5, 0.4688], ["B", "2n", 0.3878, 0.5, 0.0473], ["B", "2n", 0.4787, 0.5, 0.1949]], "relaxed_in": "r²SCAN", "starting_structure": "a calculated one from the Open Quantum Materials Database"}, "values": {"plasma_frequency_eV": 0.76, "rms_fermi_velocity_1e5_m_per_s": 2.35, "resistivity_times_mean_free_path_1e-16_ohm_m2": 209, "lowest_plasma_frequency_eV": 0.64, "highest_plasma_frequency_eV": 0.81, "resistivity_times_mean_free_path_along_best_axis_1e-16_ohm_m2": 179, "resistivity_times_mean_free_path_along_worst_axis_1e-16_ohm_m2": 287}, "ground_state": {"method": "r²SCAN", "program": "dft", "energy_above_hull_meV_per_atom": 10, "magnetic_order": "antiferromagnetic"}, "notes_on_the_results": {"notes": ["The plasma frequency is 0.64 eV at 2° from a and 0.81 across that direction, with a root mean square of 0.76. On their own k-mesh, these sums have 0.038 states per eV and atom at the Fermi level.", "The resistivity times λ is 179 × 10⁻¹⁶ Ω m² at 2° from the normal to the ab plane, 187 along b and 287 at 2° from a, with a harmonic mean of 209.", "In this method it has few carriers, whose number rests on a slight overlap of the bands, so these figures are only rough."]}, "run_times": {"this_property": ["r²SCAN single point with band energies, 9 runs (24 atoms, 360 k-points, spin-polarised): from 53 s (bands at 95 k-points) to 2.1 min (bands at 660 k-points) on 16 vCPUs, summing to 13 min.", "BoltzTraP2, band interpolation and Boltzmann transport, 4 runs (24 atoms, 8 bands): from 3 s (95 irreducible k-points) to 19 s (1,780 irreducible k-points) on 4 vCPUs (Intel Xeon), summing to 32 s.", "Together these used 3.4 vCPU-hours."]}}